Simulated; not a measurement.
{"series": "on α-cristobalite SiO₂(101) with 4.9 single silanols per nm²: first Mn(EtCp)₂ binds at O–H and loses EtCp as EtCpH; and in this step HY replaces the grafted group's EtCp with Y, releasing EtCpH", "what_changes": "the molecule HY", "about": "These values are gathered from the members' own records, and the series may have further members that aren't given here. A pair of members is compared in the methods that have both. The methods disagree on it if two put it in opposite orders, each by more than any stated margin, and it's otherwise too close to tell if one is within that margin. Signs are counted likewise. A percentage is null where the mean size is within the margin. Agreement between methods doesn't show that they're right.", "quantities": [{"quantity": "the barrier from the lowest earlier minimum on the surface to the saddle, in eV", "methods_and_checks": ["Plane-wave PAW DFT on slabs in the DFT code, with no zero-point terms. A learned potential proposed the structures, r²SCAN+rVV10 converged them, and any other method is a single point on those. This sort of step missed our check against measurements. Against 4 measured apparent activation energies, of silanes with silica's OH and of water with Al–CH₃, with zero-point terms added, r²SCAN+rVV10 was off by 0.27 eV on average (31% of their mean size), and too low in 2. On the same structures the error was 0.26 eV (30%) in HSE06-D3(BJ), 0.28 eV (33%) in rev-vdW-DF2, 0.48 eV (56%) in RPBE. Of 5 differences over 0.3 eV between those cases, r²SCAN+rVV10 had the right sign in 3, and was off by 0.45 eV (55%) on average. One reference was measured in supercritical CO₂, and one is our slope through two measured rates. No barrier of a metal precursor, or on a nitride, was checked. As a rough test of energies, one molecule's ligand exchanges in r²SCAN+rVV10 released this share of a whole cycle's measured heat, which includes the film's condensation: 72% for Al₂O₃. RPBE has no dispersion term, so can put a state that dispersion binds, as it does a large adsorbed molecule, far too high. The methods' agreement is therefore also counted without it."], "members": [{"member": "HCOOH", "r²SCAN+rVV10": 0.42, "HSE06-D3(BJ)": 0.48, "rev-vdW-DF2": 0.37, "RPBE": 0.16, "ωB97M-V": 0.65}, {"member": "H₂", "r²SCAN+rVV10": 1.05, "HSE06-D3(BJ)": 1.05, "rev-vdW-DF2": 1.04, "RPBE": 1.01, "ωB97M-V": 1.26}, {"member": "H₂O", "r²SCAN+rVV10": 0.65, "HSE06-D3(BJ)": 0.7, "rev-vdW-DF2": 0.59, "RPBE": 0.36, "ωB97M-V": 0.92}, {"member": "H₂S", "r²SCAN+rVV10": 0.43, "HSE06-D3(BJ)": 0.54, "rev-vdW-DF2": 0.49, "RPBE": 0.44, "ωB97M-V": 0.73}, {"member": "NH₃", "note": "Its own record lists a doubt.", "r²SCAN+rVV10": 1.35, "HSE06-D3(BJ)": 1.39, "rev-vdW-DF2": 1.28, "RPBE": 1.04, "ωB97M-V": 1.65}, {"member": "N₂H₄", "note": "Its own record lists a doubt.", "r²SCAN+rVV10": 1.01, "HSE06-D3(BJ)": 1.1, "rev-vdW-DF2": 0.91, "RPBE": 0.94, "ωB97M-V": 1.29}], "agreement": {"margin": 0.03, "all methods but RPBE": {"on_each_member's_sign": {"agree": 6, "disagree": 0}, "on_each_pair's_order": {"agree": 13, "disagree": 1, "too_close_to_tell": 1}}, "all methods": {"on_each_member's_sign": {"agree": 6, "disagree": 0}, "on_each_pair's_order": {"agree": 11, "disagree": 2, "too_close_to_tell": 2}}, "HSE06-D3(BJ) against r²SCAN+rVV10": {"on_each_member's_sign": {"agree": 6, "disagree": 0}, "on_each_pair's_order": {"agree": 13, "disagree": 1, "too_close_to_tell": 1}, "mean_difference": 0.0583, "mean_absolute_difference_as_percent_of_the_mean_size": 7.1, "mean_absolute_difference_in_changes_between_members_as_percent_of_their_mean_size": 10.3}, "rev-vdW-DF2 against r²SCAN+rVV10": {"on_each_member's_sign": {"agree": 6, "disagree": 0}, "on_each_pair's_order": {"agree": 14, "disagree": 0, "too_close_to_tell": 1}, "mean_difference": -0.0383, "mean_absolute_difference_as_percent_of_the_mean_size": 7.1, "mean_absolute_difference_in_changes_between_members_as_percent_of_their_mean_size": 14.4}, "ωB97M-V against r²SCAN+rVV10": {"on_each_member's_sign": {"agree": 6, "disagree": 0}, "on_each_pair's_order": {"agree": 13, "disagree": 0, "too_close_to_tell": 2}, "mean_difference": 0.265, "mean_absolute_difference_as_percent_of_the_mean_size": 32.4, "mean_absolute_difference_in_changes_between_members_as_percent_of_their_mean_size": 9.8}, "RPBE against r²SCAN+rVV10": {"on_each_member's_sign": {"agree": 6, "disagree": 0}, "on_each_pair's_order": {"agree": 12, "disagree": 1, "too_close_to_tell": 2}, "mean_difference": -0.16, "mean_absolute_difference_as_percent_of_the_mean_size": 20.0, "mean_absolute_difference_in_changes_between_members_as_percent_of_their_mean_size": 37.0}}}, {"quantity": "the largest rise on the whole way from the reactants to the products, any desorption included, in eV", "methods_and_checks": ["Plane-wave PAW DFT on slabs in the DFT code, with no zero-point terms. A learned potential proposed the structures, r²SCAN+rVV10 converged them, and any other method is a single point on those. This sort of step missed our check against measurements. Against 4 measured apparent activation energies, of silanes with silica's OH and of water with Al–CH₃, with zero-point terms added, r²SCAN+rVV10 was off by 0.27 eV on average (31% of their mean size), and too low in 2. On the same structures the error was 0.26 eV (30%) in HSE06-D3(BJ), 0.28 eV (33%) in rev-vdW-DF2, 0.48 eV (56%) in RPBE. Of 5 differences over 0.3 eV between those cases, r²SCAN+rVV10 had the right sign in 3, and was off by 0.45 eV (55%) on average. One reference was measured in supercritical CO₂, and one is our slope through two measured rates. No barrier of a metal precursor, or on a nitride, was checked. As a rough test of energies, one molecule's ligand exchanges in r²SCAN+rVV10 released this share of a whole cycle's measured heat, which includes the film's condensation: 72% for Al₂O₃. RPBE has no dispersion term, so can put a state that dispersion binds, as it does a large adsorbed molecule, far too high. The methods' agreement is therefore also counted without it."], "members": [{"member": "HCOOH", "r²SCAN+rVV10": 0.93, "HSE06-D3(BJ)": 0.88, "rev-vdW-DF2": 0.9, "RPBE": 0.16, "ωB97M-V": 0.89}, {"member": "H₂", "r²SCAN+rVV10": 1.36, "HSE06-D3(BJ)": 1.3, "rev-vdW-DF2": 1.26, "RPBE": 1.14, "ωB97M-V": 1.35}, {"member": "H₂O", "r²SCAN+rVV10": 0.89, "HSE06-D3(BJ)": 0.91, "rev-vdW-DF2": 0.7, "RPBE": 0.36, "ωB97M-V": 1.0}, {"member": "H₂S", "r²SCAN+rVV10": 0.86, "HSE06-D3(BJ)": 0.82, "rev-vdW-DF2": 0.75, "RPBE": 0.44, "ωB97M-V": 0.89}, {"member": "NH₃", "note": "Its own record lists a doubt.", "r²SCAN+rVV10": 1.35, "HSE06-D3(BJ)": 1.39, "rev-vdW-DF2": 1.28, "RPBE": 1.04, "ωB97M-V": 1.65}, {"member": "N₂H₄", "note": "Its own record lists a doubt.", "r²SCAN+rVV10": 1.77, "HSE06-D3(BJ)": 1.77, "rev-vdW-DF2": 1.46, "RPBE": 0.94, "ωB97M-V": 1.88}], "agreement": {"margin": 0.03, "all methods but RPBE": {"on_each_member's_sign": {"agree": 6, "disagree": 0}, "on_each_pair's_order": {"agree": 11, "disagree": 2, "too_close_to_tell": 2}}, "all methods": {"on_each_member's_sign": {"agree": 6, "disagree": 0}, "on_each_pair's_order": {"agree": 9, "disagree": 6}}, "HSE06-D3(BJ) against r²SCAN+rVV10": {"on_each_member's_sign": {"agree": 6, "disagree": 0}, "on_each_pair's_order": {"agree": 12, "disagree": 0, "too_close_to_tell": 3}, "mean_difference": -0.015, "mean_absolute_difference_as_percent_of_the_mean_size": 2.9, "mean_absolute_difference_in_changes_between_members_as_percent_of_their_mean_size": 11.8}, "rev-vdW-DF2 against r²SCAN+rVV10": {"on_each_member's_sign": {"agree": 6, "disagree": 0}, "on_each_pair's_order": {"agree": 13, "disagree": 0, "too_close_to_tell": 2}, "mean_difference": -0.135, "mean_absolute_difference_as_percent_of_the_mean_size": 11.3, "mean_absolute_difference_in_changes_between_members_as_percent_of_their_mean_size": 27.7}, "ωB97M-V against r²SCAN+rVV10": {"on_each_member's_sign": {"agree": 6, "disagree": 0}, "on_each_pair's_order": {"agree": 11, "disagree": 1, "too_close_to_tell": 3}, "mean_difference": 0.0833, "mean_absolute_difference_as_percent_of_the_mean_size": 8.4, "mean_absolute_difference_in_changes_between_members_as_percent_of_their_mean_size": 33.5}, "RPBE against r²SCAN+rVV10": {"on_each_member's_sign": {"agree": 6, "disagree": 0}, "on_each_pair's_order": {"agree": 9, "disagree": 4, "too_close_to_tell": 2}, "mean_difference": -0.513, "mean_absolute_difference_as_percent_of_the_mean_size": 43.0, "mean_absolute_difference_in_changes_between_members_as_percent_of_their_mean_size": 71.2}}}, {"quantity": "the saddle's energy from the gas, in eV", "methods_and_checks": ["Plane-wave PAW DFT on slabs in the DFT code, with no zero-point terms. A learned potential proposed the structures, r²SCAN+rVV10 converged them, and any other method is a single point on those. This sort of step missed our check against measurements. Against 4 measured apparent activation energies, of silanes with silica's OH and of water with Al–CH₃, with zero-point terms added, r²SCAN+rVV10 was off by 0.27 eV on average (31% of their mean size), and too low in 2. On the same structures the error was 0.26 eV (30%) in HSE06-D3(BJ), 0.28 eV (33%) in rev-vdW-DF2, 0.48 eV (56%) in RPBE. Of 5 differences over 0.3 eV between those cases, r²SCAN+rVV10 had the right sign in 3, and was off by 0.45 eV (55%) on average. One reference was measured in supercritical CO₂, and one is our slope through two measured rates. No barrier of a metal precursor, or on a nitride, was checked. As a rough test of energies, one molecule's ligand exchanges in r²SCAN+rVV10 released this share of a whole cycle's measured heat, which includes the film's condensation: 72% for Al₂O₃. RPBE has no dispersion term, so can put a state that dispersion binds, as it does a large adsorbed molecule, far too high. The methods' agreement is therefore also counted without it."], "members": [{"member": "HCOOH", "r²SCAN+rVV10": -0.63, "HSE06-D3(BJ)": -0.48, "rev-vdW-DF2": -0.49, "RPBE": -0.03, "ωB97M-V": -0.34}, {"member": "H₂", "r²SCAN+rVV10": 0.98, "HSE06-D3(BJ)": 0.99, "rev-vdW-DF2": 1.0, "RPBE": 1.14, "ωB97M-V": 1.17}, {"member": "H₂O", "r²SCAN+rVV10": -0.14, "HSE06-D3(BJ)": -0.02, "rev-vdW-DF2": -0.05, "RPBE": 0.17, "ωB97M-V": 0.12}, {"member": "H₂S", "r²SCAN+rVV10": -0.07, "HSE06-D3(BJ)": -0.02, "rev-vdW-DF2": 0.01, "RPBE": 0.32, "ωB97M-V": 0.25}, {"member": "NH₃", "note": "Its own record lists a doubt.", "r²SCAN+rVV10": 0.4, "HSE06-D3(BJ)": 0.47, "rev-vdW-DF2": 0.45, "RPBE": 0.69, "ωB97M-V": 0.67}, {"member": "N₂H₄", "note": "Its own record lists a doubt.", "r²SCAN+rVV10": 0.02, "HSE06-D3(BJ)": 0.2, "rev-vdW-DF2": 0.08, "RPBE": 0.57, "ωB97M-V": 0.37}], "agreement": {"margin": 0.03, "all methods but RPBE": {"on_each_member's_sign": {"agree": 3, "disagree": 2, "too_close_to_tell": 1}, "on_each_pair's_order": {"agree": 14, "disagree": 0, "too_close_to_tell": 1}}, "all methods": {"on_each_member's_sign": {"agree": 2, "disagree": 2, "too_close_to_tell": 2}, "on_each_pair's_order": {"agree": 14, "disagree": 0, "too_close_to_tell": 1}}, "HSE06-D3(BJ) against r²SCAN+rVV10": {"on_each_member's_sign": {"agree": 3, "disagree": 0, "too_close_to_tell": 3}, "on_each_pair's_order": {"agree": 14, "disagree": 0, "too_close_to_tell": 1}, "mean_difference": 0.0967, "mean_absolute_difference_as_percent_of_the_mean_size": 25.9, "mean_absolute_difference_in_changes_between_members_as_percent_of_their_mean_size": 12.3}, "rev-vdW-DF2 against r²SCAN+rVV10": {"on_each_member's_sign": {"agree": 4, "disagree": 0, "too_close_to_tell": 2}, "on_each_pair's_order": {"agree": 15, "disagree": 0}, "mean_difference": 0.0733, "mean_absolute_difference_as_percent_of_the_mean_size": 19.6, "mean_absolute_difference_in_changes_between_members_as_percent_of_their_mean_size": 7.6}, "ωB97M-V against r²SCAN+rVV10": {"on_each_member's_sign": {"agree": 3, "disagree": 2, "too_close_to_tell": 1}, "on_each_pair's_order": {"agree": 15, "disagree": 0}, "mean_difference": 0.28, "mean_absolute_difference_as_percent_of_the_mean_size": 75.0, "mean_absolute_difference_in_changes_between_members_as_percent_of_their_mean_size": 10.2}, "RPBE against r²SCAN+rVV10": {"on_each_member's_sign": {"agree": 2, "disagree": 2, "too_close_to_tell": 2}, "on_each_pair's_order": {"agree": 15, "disagree": 0}, "mean_difference": 0.383, "mean_absolute_difference_as_percent_of_the_mean_size": 102.7, "mean_absolute_difference_in_changes_between_members_as_percent_of_their_mean_size": 31.4}}}, {"quantity": "the adsorption energy, in eV", "methods_and_checks": ["Plane-wave PAW DFT on slabs in the DFT code, with no zero-point terms. A learned potential proposed the structures, r²SCAN+rVV10 converged them, and any other method is a single point on those. This sort of step missed our check against measurements. Against 4 measured apparent activation energies, of silanes with silica's OH and of water with Al–CH₃, with zero-point terms added, r²SCAN+rVV10 was off by 0.27 eV on average (31% of their mean size), and too low in 2. On the same structures the error was 0.26 eV (30%) in HSE06-D3(BJ), 0.28 eV (33%) in rev-vdW-DF2, 0.48 eV (56%) in RPBE. Of 5 differences over 0.3 eV between those cases, r²SCAN+rVV10 had the right sign in 3, and was off by 0.45 eV (55%) on average. One reference was measured in supercritical CO₂, and one is our slope through two measured rates. No barrier of a metal precursor, or on a nitride, was checked. As a rough test of energies, one molecule's ligand exchanges in r²SCAN+rVV10 released this share of a whole cycle's measured heat, which includes the film's condensation: 72% for Al₂O₃. RPBE has no dispersion term, so can put a state that dispersion binds, as it does a large adsorbed molecule, far too high. The methods' agreement is therefore also counted without it."], "members": [{"member": "HCOOH", "r²SCAN+rVV10": -1.06, "HSE06-D3(BJ)": -0.96, "rev-vdW-DF2": -0.86, "RPBE": -0.19, "ωB97M-V": -0.99}, {"member": "H₂", "r²SCAN+rVV10": -0.07, "HSE06-D3(BJ)": -0.07, "rev-vdW-DF2": -0.04, "RPBE": 0.12, "ωB97M-V": -0.08}, {"member": "H₂O", "r²SCAN+rVV10": -0.79, "HSE06-D3(BJ)": -0.72, "rev-vdW-DF2": -0.64, "RPBE": -0.19, "ωB97M-V": -0.8}, {"member": "H₂S", "r²SCAN+rVV10": -0.51, "HSE06-D3(BJ)": -0.56, "rev-vdW-DF2": -0.48, "RPBE": -0.11, "ωB97M-V": -0.49}, {"member": "NH₃", "note": "Its own record lists a doubt.", "r²SCAN+rVV10": -0.95, "HSE06-D3(BJ)": -0.92, "rev-vdW-DF2": -0.83, "RPBE": -0.35, "ωB97M-V": -0.99}, {"member": "N₂H₄", "note": "Its own record lists a doubt.", "r²SCAN+rVV10": -0.99, "HSE06-D3(BJ)": -0.9, "rev-vdW-DF2": -0.84, "RPBE": -0.38, "ωB97M-V": -0.92}], "agreement": {"margin": 0.03, "all methods but RPBE": {"on_each_member's_sign": {"agree": 6, "disagree": 0}, "on_each_pair's_order": {"agree": 12, "disagree": 1, "too_close_to_tell": 2}}, "all methods": {"on_each_member's_sign": {"agree": 5, "disagree": 1}, "on_each_pair's_order": {"agree": 11, "disagree": 3, "too_close_to_tell": 1}}, "HSE06-D3(BJ) against r²SCAN+rVV10": {"on_each_member's_sign": {"agree": 6, "disagree": 0}, "on_each_pair's_order": {"agree": 14, "disagree": 0, "too_close_to_tell": 1}, "mean_difference": 0.04, "mean_absolute_difference_as_percent_of_the_mean_size": 7.8, "mean_absolute_difference_in_changes_between_members_as_percent_of_their_mean_size": 16.2}, "rev-vdW-DF2 against r²SCAN+rVV10": {"on_each_member's_sign": {"agree": 6, "disagree": 0}, "on_each_pair's_order": {"agree": 12, "disagree": 0, "too_close_to_tell": 3}, "mean_difference": 0.113, "mean_absolute_difference_as_percent_of_the_mean_size": 15.6, "mean_absolute_difference_in_changes_between_members_as_percent_of_their_mean_size": 18.9}, "ωB97M-V against r²SCAN+rVV10": {"on_each_member's_sign": {"agree": 6, "disagree": 0}, "on_each_pair's_order": {"agree": 13, "disagree": 1, "too_close_to_tell": 1}, "mean_difference": 0.0167, "mean_absolute_difference_as_percent_of_the_mean_size": 5.0, "mean_absolute_difference_in_changes_between_members_as_percent_of_their_mean_size": 12.5}, "RPBE against r²SCAN+rVV10": {"on_each_member's_sign": {"agree": 5, "disagree": 1}, "on_each_pair's_order": {"agree": 11, "disagree": 2, "too_close_to_tell": 2}, "mean_difference": 0.545, "mean_absolute_difference_as_percent_of_the_mean_size": 74.8, "mean_absolute_difference_in_changes_between_members_as_percent_of_their_mean_size": 61.5}}}, {"quantity": "the reaction energy, in eV", "methods_and_checks": ["Plane-wave PAW DFT on slabs in the DFT code, with no zero-point terms. A learned potential proposed the structures, r²SCAN+rVV10 converged them, and any other method is a single point on those. This sort of step missed our check against measurements. Against 4 measured apparent activation energies, of silanes with silica's OH and of water with Al–CH₃, with zero-point terms added, r²SCAN+rVV10 was off by 0.27 eV on average (31% of their mean size), and too low in 2. On the same structures the error was 0.26 eV (30%) in HSE06-D3(BJ), 0.28 eV (33%) in rev-vdW-DF2, 0.48 eV (56%) in RPBE. Of 5 differences over 0.3 eV between those cases, r²SCAN+rVV10 had the right sign in 3, and was off by 0.45 eV (55%) on average. One reference was measured in supercritical CO₂, and one is our slope through two measured rates. No barrier of a metal precursor, or on a nitride, was checked. As a rough test of energies, one molecule's ligand exchanges in r²SCAN+rVV10 released this share of a whole cycle's measured heat, which includes the film's condensation: 72% for Al₂O₃. RPBE has no dispersion term, so can put a state that dispersion binds, as it does a large adsorbed molecule, far too high. The methods' agreement is therefore also counted without it."], "members": [{"member": "HCOOH", "r²SCAN+rVV10": -0.51, "HSE06-D3(BJ)": -0.45, "rev-vdW-DF2": -0.45, "RPBE": -0.8, "ωB97M-V": -0.44}, {"member": "H₂", "r²SCAN+rVV10": 1.29, "HSE06-D3(BJ)": 1.23, "rev-vdW-DF2": 1.22, "RPBE": 0.61, "ωB97M-V": 1.26}, {"member": "H₂O", "r²SCAN+rVV10": 0.1, "HSE06-D3(BJ)": 0.19, "rev-vdW-DF2": 0.06, "RPBE": -0.37, "ωB97M-V": 0.2}, {"member": "H₂S", "r²SCAN+rVV10": 0.0, "HSE06-D3(BJ)": -0.03, "rev-vdW-DF2": 0.02, "RPBE": -0.49, "ωB97M-V": 0.03}, {"member": "NH₃", "note": "Its own record lists a doubt.", "r²SCAN+rVV10": 0.65, "HSE06-D3(BJ)": 0.7, "rev-vdW-DF2": 0.57, "RPBE": 0.18, "ωB97M-V": 0.76}, {"member": "N₂H₄", "note": "Its own record lists a doubt.", "r²SCAN+rVV10": 0.78, "HSE06-D3(BJ)": 0.87, "rev-vdW-DF2": 0.63, "RPBE": 0.27, "ωB97M-V": 0.96}], "agreement": {"margin": 0.03, "all methods but RPBE": {"on_each_member's_sign": {"agree": 5, "disagree": 0, "too_close_to_tell": 1}, "on_each_pair's_order": {"agree": 15, "disagree": 0}}, "all methods": {"on_each_member's_sign": {"agree": 4, "disagree": 1, "too_close_to_tell": 1}, "on_each_pair's_order": {"agree": 15, "disagree": 0}}, "HSE06-D3(BJ) against r²SCAN+rVV10": {"on_each_member's_sign": {"agree": 5, "disagree": 0, "too_close_to_tell": 1}, "on_each_pair's_order": {"agree": 15, "disagree": 0}, "mean_difference": 0.0333, "mean_absolute_difference_as_percent_of_the_mean_size": 11.4, "mean_absolute_difference_in_changes_between_members_as_percent_of_their_mean_size": 9.4}, "rev-vdW-DF2 against r²SCAN+rVV10": {"on_each_member's_sign": {"agree": 5, "disagree": 0, "too_close_to_tell": 1}, "on_each_pair's_order": {"agree": 15, "disagree": 0}, "mean_difference": -0.0433, "mean_absolute_difference_as_percent_of_the_mean_size": 12.6, "mean_absolute_difference_in_changes_between_members_as_percent_of_their_mean_size": 11.6}, "ωB97M-V against r²SCAN+rVV10": {"on_each_member's_sign": {"agree": 5, "disagree": 0, "too_close_to_tell": 1}, "on_each_pair's_order": {"agree": 15, "disagree": 0}, "mean_difference": 0.0767, "mean_absolute_difference_as_percent_of_the_mean_size": 15.6, "mean_absolute_difference_in_changes_between_members_as_percent_of_their_mean_size": 11.1}, "RPBE against r²SCAN+rVV10": {"on_each_member's_sign": {"agree": 4, "disagree": 1, "too_close_to_tell": 1}, "on_each_pair's_order": {"agree": 15, "disagree": 0}, "mean_difference": -0.485, "mean_absolute_difference_as_percent_of_the_mean_size": 87.4, "mean_absolute_difference_in_changes_between_members_as_percent_of_their_mean_size": 17.6}}}]}